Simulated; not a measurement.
{"formula": "Ba2UVO6", "space_group": "R-3m", "property": "relaxed structure and formation energy", "method": {"name": "r²SCAN+U (U = 1 eV on uranium and 1 eV on V)", "program": "dft", "known_error": "On oxides and halides of Ce and uranium in our tests, it missed measured formation enthalpies by 0.04 eV per atom on average."}, "notes": ["A learned potential took the relaxation's first steps, and DFT finished it. No distortion of lower symmetry was looked for, except any that an order of spins or orbitals brings, so the crystal may be unstable against one.", "The values with spin–orbit coupling rest on a further run, with no atom moved and the spins started along c. All the others leave it out.", "The hull is built from a list of measured and predicted phases of these elements, in the same method. Most of those were relaxed by a learned potential and then loosely by DFT, which in a few left the potential's cell as it was.", "The energies of the metals with a U, and of O₂, F₂ and Cl₂, each have a shift that is fitted to measured formation enthalpies.", "The formation energy is relative to bcc Ba, uranium's fitted energy, V's fitted energy and O₂'s fitted energy.", "Our list of phases has no other structure of this formula, so none was compared.", "The moments on uranium are the spins alone, without the orbital moment, which opposes the spin and is usually as large or larger. The real moments on uranium, and their order, may be quite different, or they may vanish.", "Uranium has no stable isotope, so this crystal is radioactive.", "The formation energy isn't corrected for spin–orbit coupling.", "In our tests on oxides, the gap in r²SCAN with a U missed measured ones by 0.5 eV on average, and was about as often too wide as too narrow.", "r²SCAN+U can choose the wrong magnetic order, or give one to a crystal that really has none.", "With a U, an order of the d orbitals can distort a crystal far more than it really does."], "caution": "Some of these results are doubtful; see the notes after them.", "values": {"formation_energy_eV_per_atom": -3.26, "energy_above_hull_meV_per_atom": 0, "band_gap_eV": 0.92, "gap_is_direct": false, "least_direct_gap_eV": 1.43, "density_g_per_cm3": 7.47, "volume_Å3_per_atom": 14.66, "magnetic_order": "ferromagnetic", "kind_of_order_is_decided_in_this_method": false, "net_moment_μB_per_formula_unit": 3.0, "band_gap_with_spin_orbit_eV": 0.92, "dimensions_of_bonding": 3, "is_polar": false, "nearest_neighbours_Å": {"V–O": 2.04, "U–O": 2.15, "Ba–O": 2.95}, "neighbours": {"Ba": "12 O (6 at 2.95, 3 at 2.96 and 3 at 2.98 Å) [BaO₁₂ cuboctahedron]", "U": "6 O at 2.15 Å [UO₆ octahedron]", "V": "6 O at 2.04 Å [VO₆ octahedron]", "O": "1 V at 2.04 Å, 1 U at 2.15 Å and 4 Ba (2 at 2.95, 1 at 2.96 and 1 at 2.98 Å)"}, "shortest_distances_of_other_pairs_Å": {"Ba–V": 3.61, "Ba–U": 3.62}, "lowest_mixture_of_other_formulas": [{"formula": "Ba3U2VO9", "space_group": "P-3m1", "share_of_atoms": 0.75, "formation_energy_eV_per_atom": -3.312, "structure_is_from": "Alexandria"}, {"formula": "Ba3V2O8", "space_group": "R-3m", "share_of_atoms": 0.211, "formation_energy_eV_per_atom": -3.077, "structure_is_from": "the Materials Project"}, {"formula": "BaV10O15", "space_group": "Cmce", "share_of_atoms": 0.035, "formation_energy_eV_per_atom": -2.559, "structure_is_from": "the Materials Project"}, {"formula": "V", "share_of_atoms": 0.004}], "energy_above_that_mixture_meV_per_atom": -37}, "structure": {"cell": {"a": 5.905, "c": 14.566}, "sites": [["Ba", "6c", 0, 0, 0.249], ["U", "3a", 0, 0, 0], ["V", "3b", 0, 0, 0.5], ["O", "18h", 0.162, 0.838, 0.5811]], "relaxed_in": "r²SCAN+U (U = 1 eV on uranium and 1 eV on V)", "before_relaxation": {"source": "a calculated one from the Alexandria database", "space_group": "Fm-3m", "cell": {"a": 8.458}, "sites": [["Ba", "8c", 0.25, 0.25, 0.25], ["U", "4a", 0, 0, 0], ["V", "4b", 0.5, 0.5, 0.5], ["O", "24e", 0.2552, 0, 0]]}}, "notes_on_the_results": {"notes": ["Another state ties with parallel spins, which are shown by convention.", "The crystal's structure is within 0.1 Å of space group Fm-3m.", "The crystal's relaxation began in space group Fm-3m with 10 atoms in the primitive cell, and didn't keep that symmetry.", "Through its 12 O, Ba shares faces with 6 Ba, 4 U and 4 V, and corners with 12 Ba. Through its 6 O, U shares faces with 8 Ba, and corners with 6 V. Through its 6 O, V shares faces with 8 Ba, and corners with 6 U.", "The relaxed crystal is itself among the listed phases, one from Alexandria.", "The lowest calculated mixture of competing phases rests on the fitted energy of V, with which that metal's compounds are usually off by 0.1 eV for each of its atoms, and seldom by over 0.3. Alloys and other metal-rich compounds of V are left out in r²SCAN+U, and one of them might lower the mixture.", "The magnetic order is undecided, since the lowest states are too close to rank with confidence.", "The gap depends on the order: in r²SCAN+U and on the same k-points, another state, with opposed spins and no net moment, has a gap that is 0.38 eV wider.", "Occupations of the f and d shells' natural orbitals, out of 1 for each spin, with U = 1 eV on uranium and 1 eV on V: U, majority 1.00, 0.23 × 2, 0.21, 0.11, 0.10 × 2 and minority 0.17 × 3, 0.09 × 2, 0.08, 0.00; V, majority 0.97 × 2, 0.25 × 2, 0.14 and minority 0.22 × 2, 0.10, 0.08 × 2. These 5f orbitals are found without spin–orbit coupling, which would mix them, so the real states are combinations of them.", "The electrons with a U may settle in several states, and this is the lowest that a search found in this cell. The orbitals with a U have less symmetry than the starting structure, and the atoms were free to follow.", "The band gap is indirect, from the zone-boundary point k = (0, 0.5, 1) to Γ. Both edges of the gap belong to the majority spin. The least direct gap within one spin lies at the zone-boundary point k = (0.5, 0, 0.5). Here k is in the reciprocal axes of the conventional cell."]}, "run_times": {"relaxation_and_ground_state": ["The learned potential PET-OMat, first guess at the structure, which DFT may not use (10 atoms): 8 s on 4 vCPUs (Intel Xeon).", "r²SCAN+U single point, 18 runs: from 8 s (10 atoms, 4×4×4 k-mesh, spin-polarised) to 45 s (10 atoms, 400 k-points, spin-polarised) on 4 vCPUs, summing to 6.1 min.", "r²SCAN+U single point, 4 runs (20 atoms, spin-polarised): from 12 s (64 k-points, light settings) to 38 s (200 k-points) on 16 vCPUs (AMD EPYC), summing to 78 s.", "r²SCAN+U search for the lowest filling of the orbitals, 3 runs (10 atoms, 16 k-points, spin-polarised, light settings): 7 s to 2.9 min each on 4 vCPUs, summing to 4.8 min.", "r²SCAN+U relaxation (10 atoms, 5×5×5 k-mesh, spin-polarised, 6 steps): 66 s on 4 vCPUs (AMD EPYC).", "r²SCAN+U relaxation, 5 runs (10 atoms, spin-polarised): from 25 s (320 k-points, 2 steps) to 73 s (5×5×5 k-mesh, 9 steps) on 16 vCPUs (AMD EPYC), summing to 3.5 min.", "r²SCAN+U single point with band energies, 3 runs (10 atoms, 400 k-points, spin-polarised): from 12 s (bands at 35 k-points) to 17 s (bands at 102 k-points) on 16 vCPUs (AMD EPYC), summing to 41 s.", "r²SCAN+U single point with band energies (10 atoms, 108 k-points, bands at 15 k-points, spin-polarised): 17 s on 4 vCPUs (AMD EPYC).", "r²SCAN+U+SOC single point with band energies (10 atoms, 108 k-points, bands at 15 k-points): 21 s on 16 vCPUs (AMD EPYC).", "Together these used 2.4 vCPU-hours."]}}